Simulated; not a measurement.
{"formula": "AgMoO2(PO4)", "space_group": "P2_1/c", "property": "surface energy and band edges", "of": {"face": "(0 1 1)", "terminations": ["O (out of MoO3), with O at 0.62 Å, O at 0.94 Å, P (out of AgP) at 1.47 Å, O at 1.69 Å, MoO2 (out of MoO3) at 1.93 Å and O at 2.25 Å beneath it as cut", "O (out of MoO3), with O at 0.36 Å, Ag (out of AgP) at 0.56 Å, O at 0.77 Å, AgOP at 1.19 Å, MoO3 at 1.75 Å, MoO2 (out of MoO3) at 2.06 Å and O at 2.44 Å beneath it as cut"]}, "method": {"name": "r²SCAN on a slab", "program": "dft"}, "notes": ["The cut isn't flat, but goes round some atoms.", "The slab's two sides differ, so its energy and stress are their means, and any pair of numbers is in the order of the terminations.", "The slab is bare and stoichiometric. A learned potential (PET-OMat) chose its cut.", "The remaining notes are on the crystal's structure and ground state.", "r²SCAN puts Cu's and Ag's filled d levels too high, so such a compound's gap is typically 0.8 to 1.5 eV too narrow, and can close."], "caution": "Some of these results are doubtful; see the notes after them.", "structure": {"cell": {"a": 6.346, "b": 11.924, "c": 13.408, "beta": 115.66}, "sites": [["Ag", "4e", 0.0829, 0.213, 0.1255], ["Ag", "4e", 0.3725, 0.7019, 0.8587], ["Mo", "4e", 0.1438, 0.1014, 0.8851], ["Mo", "4e", 0.3759, 0.6019, 0.1311], ["P", "4e", 0.1897, 0.1129, 0.4356], ["P", "4e", 0.3663, 0.5414, 0.6233], ["O", "4e", 0.0373, 0.1644, 0.7556], ["O", "4e", 0.0626, 0.5683, 0.1208], ["O", "4e", 0.1072, 0.9613, 0.8581], ["O", "4e", 0.1492, 0.6164, 0.5959], ["O", "4e", 0.1957, 0.2374, 0.4656], ["O", "4e", 0.2741, 0.6752, 0.0078], ["O", "4e", 0.2918, 0.0704, 0.0624], ["O", "4e", 0.2955, 0.096, 0.3526], ["O", "4e", 0.3342, 0.0509, 0.5429], ["O", "4e", 0.444, 0.7037, 0.2316], ["O", "4e", 0.4765, 0.1083, 0.9174], ["O", "4e", 0.4961, 0.5248, 0.7476]], "relaxed_in": "r²SCAN", "starting_structure": "a calculated one from the Materials Project", "slab": {"atoms": 216, "thickness_A": 25.5, "surface_cell": {"a": 6.35, "b": 16.99, "gamma": 91.8}}}, "values": {"mean_surface_energy_J_per_m2": null, "ionisation_energy_eV": null, "electron_affinity_eV": null}, "ground_state": {"method": "r²SCAN", "program": "dft", "energy_above_hull_meV_per_atom": 0, "magnetic_order": "none"}, "notes_on_the_results": {"notes": ["As cut, the slab has an electric field inside, from a polar cut or from charge that passes between its sides, and it wasn't relaxed. Another termination of this face needn't have one. Such a field tilts a slab's levels, and makes its energy depend on its thickness. So its figures are unreliable, and none is given as a value.", "The cut breaks 8.4 Ag–O (2.25 to 2.61 Å) and 3.7 Mo–O (2.11 to 2.18 Å) bonds per nm², besides 4.6 Ag–O (2.77 to 3.08 Å) contacts, for the two new faces together."], "on_the_method": {"known_error": "None applies, since it gives no value."}}, "run_times": {"this_property": ["The learned potential PET-OMat, first guess at the structure, which DFT may not use (72 atoms): 18 s on 4 vCPUs (AMD EPYC).", "The learned potential PET-OMat, screening and relaxations of candidate slabs, 5 runs: from 11 s (at most 128 atoms) to 33 min (at most 200 atoms, 8 faces) on 16 vCPUs (AMD EPYC), summing to 52 min.", "r²SCAN relaxation in a fixed cell, 7 runs (cell with vacuum): from 47 s (72 atoms, 6 k-points, 10 steps) to 3.8 min (144 atoms, 3 k-points, 21 steps) on 16 vCPUs (AMD EPYC), summing to 14 min.", "r²SCAN single point, 13 runs: from 18 s (72 atoms, 24 k-points) to 5.6 min (216 atoms, 8 k-points, cell with vacuum) on 16 vCPUs (AMD EPYC), summing to 18 min.", "r²SCAN single point (72 atoms, 2 k-points, cell with vacuum): 31 s on 4 vCPUs (AMD EPYC).", "r²SCAN single point (216 atoms, 36 k-points, cell with vacuum): 24 min on 32 vCPUs (Intel Xeon).", "r²SCAN single point with band energies, 5 runs: from 16 s (72 atoms, 8 k-points, bands at 1 k-point) to 3.4 min (144 atoms, 8 k-points, bands at 17 k-points, cell with vacuum) on 16 vCPUs (AMD EPYC), summing to 8.5 min.", "HSE06 single point with band energies (72 atoms, 6 k-points, bands at 1 k-point): 76 s on 32 vCPUs (AMD EPYC).", "HSE06 single point, 2 runs (72 atoms, cell with vacuum): 51 s (2 k-points) and 1.7 min (4 k-points) on 16 vCPUs (AMD EPYC).", "Together these used 39 vCPU-hours.", "These runs were for 5 cuts of its faces together."]}}